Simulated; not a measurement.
{"formula": "La4RuRh", "space_group": "P2_1/c", "property": "plasma frequency and Fermi velocity", "method": {"name": "r²SCAN", "program": "The DFT code and BoltzTraP2 26.3.1", "known_error": "In our tests on 28 metals, its plasma frequencies missed the measured ones by 13% in the median and were mostly too high, most of all in the magnets Fe and FeSn, at 1.7 and 2.6 times the measured."}, "notes": ["BoltzTraP2 interpolated the bands from 3010 irreducible k-points. The sums over the Fermi surface are at 300 K, without spin–orbit coupling. The plasma frequency is Drude's, unscreened. All electrons are taken to have one mean free path λ, which isn't calculated. Correlations that make electrons heavier are left out."], "structure": {"cell": {"a": 8.013, "b": 6.721, "c": 8.019, "beta": 115.36}, "sites": [["La", "4e", 0.1589, 0.2245, 0.3326], ["La", "4e", 0.3356, 0.7112, 0.6549], ["Ru", "2a", 0, 0, 0], ["Rh", "2d", 0.5, 0, 0.5]], "relaxed_in": "r²SCAN", "starting_structure": "a calculated one from the Alexandria database"}, "values": {"plasma_frequency_eV": 2.46, "rms_fermi_velocity_1e5_m_per_s": 3.28, "resistivity_times_mean_free_path_1e-16_ohm_m2": 28.4, "lowest_plasma_frequency_eV": 2.35, "highest_plasma_frequency_eV": 2.67, "resistivity_times_mean_free_path_along_best_axis_1e-16_ohm_m2": 24.8, "resistivity_times_mean_free_path_along_worst_axis_1e-16_ohm_m2": 32.2}, "ground_state": {"method": "r²SCAN", "program": "dft", "energy_above_hull_meV_per_atom": 19, "magnetic_order": "none"}, "notes_on_the_results": {"notes": ["The plasma frequency is 2.67 eV at 2° from [101] and 2.35 across that direction, with a root mean square of 2.46. On their own k-mesh, these sums have 0.70 states per eV and atom at the Fermi level.", "The resistivity times λ is 24.8 × 10⁻¹⁶ Ω m² at 3° from [101], 29.1 at 3° from [10−1] and 32.2 along b, with a harmonic mean of 28.4."]}, "run_times": {"this_property": ["r²SCAN single point with band energies, 11 runs (12 atoms, 120 k-points): from 19 s (bands at 65 k-points) to 1.7 min (bands at 1,111 k-points) on 16 vCPUs (AMD EPYC), summing to 11 min.", "BoltzTraP2, band interpolation and Boltzmann transport, 5 runs (12 atoms, 9 bands): from 3 s (65 irreducible k-points) to 65 s (3,010 irreducible k-points) on 4 vCPUs (AMD EPYC), summing to 84 s.", "Together these used 3.0 vCPU-hours."]}}